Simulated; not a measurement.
{"formula": "Ca3As2", "space_group": "P-3m1", "property": "orbital make-up of the electronic states", "method": {"name": "r²SCAN+rVV10, with Löwdin's projections of the states", "program": "our DFT code", "known_error": "In our tests on 61 crystals, our DFT code and VASP agreed within 0.05 eV on a centre and 1 point on a share nine times in ten, but another choice of orbitals often changes a share by 10 to 60% of itself, and typically moves a centre by 0.1 eV, or by 0.3 for an early metal's d and 0.7 for a metal's p."}, "notes": ["Our DFT code projects the states on free atoms' orbitals, made orthogonal by Löwdin's method, and our own script averages over energy, so counts and shares are approximate.", "A shell's centre is the mean energy of the middle 80% of its filled states, over all its element's atoms, and its marks are the means around their 10% and 90% points. Its count includes its share of the bonds, so a formally empty shell has one too.", "Energies are from the valence-band top, and states are counted down to −17 eV. A shell may have gaps between its marks, so its centre is a mean and needn't be a level. Weight in a distant band can pull a mark far out, and the centre too.", "The shares of the highest filled and the lowest empty state are means over any states that are degenerate with them. Those within 0.3 eV can differ, since a flatter band nearby can outweigh that state.", "The rest of the states lies in shells that aren't named, such as most elements' outer s, or in no orbital, as between the atoms. Most metals' empty p shells aren't projected on, so their neighbours' counts and shares take in part of that weight.", "The empty d shell of Ca is projected on for the shares, and not for the counts.", "The d shell of Ca is wide enough to take in part of the neighbours' states, so its weight in the filled states can be too high.", "The remaining notes are on the crystal's structure and ground state.", "The gap in r²SCAN+rVV10 is typically 20 to 30% too narrow, by our tests."], "caution": "The crystal's structure or ground state is in some doubt; see the notes after the results.", "structure": {"cell": {"a": 4.787, "c": 7.043}, "sites": [["Ca", "1a", 0, 0, 0], ["Ca", "2d", "1/3", "2/3", 0.3379], ["As", "2d", "1/3", "2/3", 0.7732]], "relaxed_in": "r²SCAN+rVV10", "starting_structure": "a calculated one from the Alexandria database"}, "values": {"filled_shells": {"As 4s": {"electrons_per_atom": 1.8, "centre_eV": -9.5, "lower_mark_eV": -9.8, "upper_mark_eV": -9.1}, "As 4p": {"electrons_per_atom": 5.0, "centre_eV": -1.41, "lower_mark_eV": -2.5, "upper_mark_eV": -0.6}}, "shares_within_0.3_eV_of_the_valence_band_top_percent": {"As 4p": 75, "Ca 3d": 20, "As 4s": 2, "the rest": 3}, "shares_within_0.3_eV_of_the_conduction_band_bottom_percent": {"Ca 3d": 86, "As 4p": 3, "As 4s": 1, "the rest": 10}, "shares_of_the_highest_filled_state_percent": {"As 4p": 79, "Ca 3d": 17, "As 4s": 3, "the rest": 1}, "shares_of_the_lowest_empty_state_percent": {"Ca 3d": 91, "As 4p": 1, "the rest": 8}}, "ground_state": {"method": "r²SCAN+rVV10", "program": "our DFT code", "energy_above_hull_meV_per_atom": 22, "magnetic_order": "none"}, "notes_on_the_results": {"notes": ["The remaining notes are on the crystal's structure and ground state.", "The crystal lies 22 meV per atom above another structure of this formula, one from our own calculations in space group Pnma."]}, "run_times": {"this_property": ["Our DFT code, r²SCAN+rVV10 single point with density of states, 2 runs (5 atoms, 144 k-points, 1,568-point k-mesh for the density of states): 8 to 9 s each on 16 vCPUs (AMD EPYC).", "Of these, the runs added for the analysis of the shells (methods run: r²SCAN+rVV10) used 2.1 vCPU-minutes.", "Of these, the runs added for the analysis of the band edges (methods run: r²SCAN+rVV10) used 2.4 vCPU-minutes.", "A calculation may also rest on runs that weren't added for it."]}}